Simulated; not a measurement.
{"property": "capture of carriers at a defect's level", "host": "β-Ga₂O₃", "formula": "Ga2O3", "space_group": "C2/m", "defect": "Ca on a site of Ga next to Li on a site of Ga", "symbol": "Ca_Ga–Li_Ga", "level": "(0/-1)", "lies_on": "site 1 of Ga's 2 kinds (4 O at a mean 1.84 Å in the crystal) and site 2 of Ga's 2 kinds (6 O at a mean 2.00 Å in the crystal)", "series": ["Capture at the levels of Ca_Ga–Li_Ga in β-Ga₂O₃", "Capture at the (0/-1) level of Ca_Ga in β-Ga₂O₃, alone and with a neighbouring defect", "Capture at the (0/-1) level of Li_Ga in β-Ga₂O₃, alone and with a neighbouring defect"], "method": "Every value is calculated by DFT, and not measured, in our plane-wave PAW DFT code. Each is under its method's name: the screened hybrid HSE06; DD-r²SCAN, which is r²SCAN with a share of 1/ε∞ = 0.265 of unscreened exact exchange; the middle-range hybrid HISS; or plain r²SCAN, whose gap is too narrow. The cell has 170 sites, on r²SCAN's lattice, with one mean-value k-point and smooth cutoffs centred on 510 eV (HSE06 and HISS) and 540 eV (DD-r²SCAN and r²SCAN). Each charge's start came from a search of many sites, shapes and spins in r²SCAN and HSE06, on an earlier build. HSE06 relaxed those starts. To find two states that a downhill path joins, one charge's structure is then given the other charge and relaxed. Each method relaxed both states at those spins, and followed each along the line through the minima, with closed shells kept unpolarised. Lower electronic states were searched for at both minima's structures, and not at the other points. The points take a looser SCF tolerance than the default, which moved a test's energy by under 0.2 meV. Where the carrier leaves its orbital on the defect, the difference of the two curves is extended as a straight line. Levels have Kumagai and Oba's correction (Phys. Rev. B 89, 195205), and count from that method's own band edges. The ions beyond the cell are added, as a second vibration that a point charge displaces, to the relaxation energies, Huang–Rhys factors, light, barriers and cross-sections. Cross-sections follow Alkauskas, Yan and Van de Walle (Phys. Rev. B 90, 075202), on each method's anharmonic curves. All take HSE06's electron–phonon coupling with the bands within 26 meV of the edge, uncorrected for the cell's charge, and a point charge's Sommerfeld factor at HSE06's harmonic mean mass. That analysis is by our own code. There is no spin–orbit coupling, dispersion term, vibrational entropy or narrowing of the gap by vibrations.", "lab_check": {"result": "This kind missed most of the marks that were set before it was compared with measurements. Only its levels passed. The figures are HSE06's, mostly for Si, Ge and GaN, and no gate oxide or silicon nitride was checked.", "levels": "Passed in HSE06 and DD-r²SCAN, and missed in the other two. 55 of 57 were found, and missed by 0.13 eV on average (10% of the gap), and by up to 0.67. DD-r²SCAN's missed by 0.13, HISS's by 0.18 and r²SCAN's by 0.28. Differences within a host missed by 0.14 eV, which is 90% of their mean size, though those over 0.2 eV had the right sign in 93% of pairs. The only three in oxides (Ga₂O₃ and ZnO) were all about 0.4 eV too shallow (34 to 71% of their depth). HSE06's gaps of GaN and AlN are 8% too narrow, and the other hybrids' 5 to 16% too wide. Oxides' gaps may be further off.", "relaxation_energies": "Missed. 20 were too large by 0.17 eV on average (53% of the measured mean), as an offset and not a factor, and the other hybrids' were larger still. In GaN about 0.07 eV of that comes from how the measured ones are defined. Changes within a host were good to 28%, and those over 0.1 eV had the right sign in 96% of pairs. Ten phonon energies were 37% too low, largely as they leave out the ions beyond the cell.", "light": "Missed. All 16 energies were too low, by 0.45 eV on average (17%; DD-r²SCAN's missed by 12% and HISS's by 11%) and by up to 1.3 in ZnO, though changes over 0.2 eV within a host all had the right sign. Ten widths in GaN were within 11% on average, but their order was unreliable.", "cross_sections": "Missed badly. 30 of 44 got a value. The 16 that release under three times their relaxation energy were off by a median factor of 10, and by up to 10⁵. The other 14 were off by a median factor of about 6,000, and by up to 10¹⁰ or more, nearly all too low, as were all 7 at attractive centres.", "barriers": "Missed. The cross-sections' own had a value for only 11, which missed by 0.02 eV on average, or as much as their size. Of the 16 classical barriers on the curves, 8 were under 0.1 eV, and the rest were 0.12 to 2.3 eV. So a high barrier or a small cross-section here doesn't show that the real capture is slow."}, "known_error": "A random sample, of 69 levels of 25 defects, was repeated in HSE06 in a cell about twice as large, at one k-point. In gaps over 2 eV the levels moved by 0.3% of the gap on average, the relaxation energies by 1.5% of their mean and the barriers by 5% of theirs. In narrower gaps those were 1.3%, 7% and 27%, the last mostly in a few cases. Cross-sections typically moved under twofold, but at worst by over 10⁵ (in Ge). By the later, fuller set of those repeats, about one in nine distances between the minima, and one in seven Huang–Rhys factors, moved by 10% or more. Searching 26 crossings in all coordinates changed their barriers by about 20% of their mean, and lowered 5 by over 0.1 eV. In a small cell, VASP's HSE06 repeated 172 sums of the two relaxation energies to 0.3% of their mean in the wider gaps, and to 0.5% in the narrower. In one more it ended in another electronic state, and was 55% higher. A barrier that rests on an extended curve is rough. Searching 61 defects again, with three times the random moves, found a lower state at 7 of their 183 stable charges (4%).", "definitions": "Q is the mass-weighted distance along the straight line from the higher charge's minimum (x = 0) to the lower's (x = 1). A charge's relaxation energy is its energy at the other's structure above its own minimum. Its phonon energy is from the cell's curvature along Q about that minimum, and its Huang–Rhys factor counts the phonons in its relaxation. A barrier on the curves is the least classical energy at which the two states meet, with the carrier at its band's edge. Tunnelling or a crossing off the line can make a real activation energy far lower, and a repulsive centre's field adds to it. Marcus's is (released − λ)²/4λ, for the mean relaxation energy λ, where the two are within twofold. A capture is inverted if it releases more than the final charge's relaxation energy. Light's energies are vertical ones, between the level and that band's edge. They're given where they lie in the gap and both charges keep the carrier on the defect, and don't show that it glows. A width is at half height, for a Gaussian. It takes one vibration along the line for all those in the cell, and so is narrower than they would give wherever soft and stiff ones both take part. A cross-section is for direct capture by many phonons alone, into one final structure, and is the coefficient over √(3kT/m), with the density-of-states mass. It leaves out capture through excited or hydrogen-like states, other vibrations, Auger capture and light, so a real one can be far larger. The carrier is taken to be in its band, though many oxides trap holes by themselves. A host's atom between the sites, with an empty site beside it, has sometimes just swung aside by about 1 Å, with its bonds whole. A small v is a vacancy.", "notes_with_values_in_HSE06_unless_they_name_another_method": ["In this host HSE06 traps a hole with no defect, about 0.24 eV from its band's edge. So a defect binds one only by as much as its level is deeper than that.", "Some of these results are doubtful; see the notes after them."], "band_gap_eV": {"HSE06": 4.21, "DD-r²SCAN": 5.54, "HISS": 5.39, "r²SCAN": 3.02}, "level_above_valence_band_eV": {"HSE06": 1.65, "DD-r²SCAN": 2.34, "HISS": 2.25, "r²SCAN": 0.73}, "distance_between_the_minima_u½Å": {"HSE06": 3.37, "DD-r²SCAN": 3.27, "HISS": 3.24, "r²SCAN": 3.43}, "longest_move_of_an_atom_Å": {"HSE06": 0.62, "DD-r²SCAN": 0.61, "HISS": 0.6, "r²SCAN": 0.62}, "part_of_each_relaxation_energy_from_ions_beyond_the_cell_eV": 0.3, "states": [{"charge": 0, "net_spin_μB": 1, "structure_in_HSE06": "One Li lies between the sites, with 4 O at 1.77 to 2.29 Å. One Ca lies 0.37 Å from a 6-fold site of Ga, with 6 O at 2.15 to 2.44 Å. A 4-fold site of Ga is empty, 1.06 Å from the Li and 2.95 Å from the Ca. Those two atoms are 3.76 Å apart. Of the host's other atoms, these have drawn together: O–O from 2.95 to 1.29 Å. Of the host's other atoms, these have drawn apart: Ga–O from 1.94 to 2.98 Å.", "relaxation_is_a_rough_one_from_an_extended_curve_in": "r²SCAN", "relaxation_energy_eV": {"HSE06": 1.49, "DD-r²SCAN": 1.69, "HISS": 1.89, "r²SCAN": 0.98}, "phonon_energy_meV": {"HSE06": 36, "DD-r²SCAN": 38, "HISS": 38, "r²SCAN": 33}, "Huang_Rhys_factor": {"HSE06": 37.0, "DD-r²SCAN": 41.0, "HISS": 45.0, "r²SCAN": 25.0}}, {"charge": -1, "net_spin_μB": 0, "structure_in_HSE06": "One Li lies 0.47 Å from a 4-fold site of Ga, with 4 O at 1.79 to 1.93 Å. One Ca lies 0.43 Å from a 6-fold site of Ga, with 6 O at 2.16 to 2.52 Å. Those two atoms are 3.20 Å apart. Of the host's other atoms, these have drawn together: O–O from 2.95 to 1.46 Å. Of the host's other atoms, these have drawn apart: Ga–O from 1.94 to 2.56 Å.", "relaxation_energy_eV": {"HSE06": 1.84, "DD-r²SCAN": 1.93, "HISS": 1.95, "r²SCAN": 1.68}, "phonon_energy_meV": {"HSE06": 37, "DD-r²SCAN": 39, "HISS": 39, "r²SCAN": 36}, "Huang_Rhys_factor": {"HSE06": 45.0, "DD-r²SCAN": 45.0, "HISS": 46.0, "r²SCAN": 43.0}}], "electron_capture": {"reaction": "Ca_Ga–Li_Ga(0) + e⁻ → Ca_Ga–Li_Ga(-1)", "centre": "neutral", "energy_released_eV": {"HSE06": 2.56, "DD-r²SCAN": 3.2, "HISS": 3.14, "r²SCAN": 2.29}, "barrier_on_the_curves_eV": {"HSE06": 0.09, "r²SCAN": 0.07}, "Marcus's_barrier_eV": {"HSE06": 0.12, "DD-r²SCAN": 0.27, "HISS": 0.19, "r²SCAN": 0.17}, "emitted_light_eV": {"HSE06": 0.72, "DD-r²SCAN": 1.28, "HISS": 1.19, "r²SCAN": 0.61}, "its_width_at_0_K_eV": {"DD-r²SCAN": 0.65, "HISS": 0.66}, "absorbed_light_that_frees_the_carrier_eV": {"HSE06": 4.05, "DD-r²SCAN": 4.89, "HISS": 5.03}, "doubts_on_the_cross_section": "In HSE06 and r²SCAN the curves cross close to the minimum at which the coupling was taken, where a coupling that is linear in the move vanishes, so the cross-section may be off tenfold or more, mostly by being too small.", "direct_multiphonon_cross_section_at_300_K_cm²": {"HSE06": 1.2e-18, "DD-r²SCAN": 3.2e-20, "HISS": 7.7e-20, "r²SCAN": 1.9e-18}, "its_range_among_the_hybrids_in_decades": 1.6, "in_HSE06": {"coupling_eV_per_u½Å": 0.0068, "coupling_taken_at": "Ca_Ga–Li_Ga(0)", "Sommerfeld_factor_at_300_K": 1.0, "coefficient_at_300_K_cm³_per_s": 2.7e-11, "cross_section_cm²": {"150 K": 8.2e-19, "450 K": 1.7e-18}, "its_activation_energy_near_300_K_eV": 0.02}}, "hole_capture": {"reaction": "Ca_Ga–Li_Ga(-1) + h⁺ → Ca_Ga–Li_Ga(0)", "centre": "attractive", "energy_released_eV": {"HSE06": 1.65, "DD-r²SCAN": 2.34, "HISS": 2.25, "r²SCAN": 0.73}, "barrier_rests_on_an_extended_curve_in": "HSE06, DD-r²SCAN, HISS and r²SCAN", "barrier_on_the_curves_eV": {"HSE06": 0.0, "DD-r²SCAN": 0.05, "HISS": 0.02, "r²SCAN": 0.03}, "Marcus's_barrier_eV": {"HSE06": 0.0, "DD-r²SCAN": 0.04, "HISS": 0.01, "r²SCAN": 0.07}, "emitted_light_eV": {"HSE06": 0.16, "DD-r²SCAN": 0.65, "HISS": 0.36}, "absorbed_light_that_frees_the_carrier_eV": {"HSE06": 3.49, "DD-r²SCAN": 4.27, "HISS": 4.2, "r²SCAN": 2.41}, "doubts_on_the_cross_section": "A value over 1.1e-14 cm² passes what s-wave scattering allows at 300 K, so it only shows that the capture is very fast.", "direct_multiphonon_cross_section_at_300_K_cm²": {"HSE06": 9.4e-13, "DD-r²SCAN": 2.2e-13, "HISS": 4e-13, "r²SCAN": 5.6e-13}, "its_range_among_the_hybrids_in_decades": 0.6, "in_HSE06": {"coupling_eV_per_u½Å": 0.026, "coupling_taken_at": "Ca_Ga–Li_Ga(0)", "Sommerfeld_factor_at_300_K": 28.0, "coefficient_at_300_K_cm³_per_s": 5.7e-06, "cross_section_cm²": {"150 K": 2.1e-12, "450 K": 5.6e-13}, "its_activation_energy_near_300_K_eV": -0.03}}, "agreement_between_methods": {"the_level_lies": {"in the gap's lower half": "HSE06, DD-r²SCAN, HISS and r²SCAN"}, "the_lower_barrier_on_the_curves_is": {"the hole's": "HSE06, DD-r²SCAN and HISS", "neither, within 0.05 eV or both too high": "r²SCAN"}, "the_electron's_capture_is": {"inverted": "HSE06, DD-r²SCAN, HISS and r²SCAN"}, "the_hole's_capture_is": {"inverted": "HSE06, DD-r²SCAN and HISS", "not inverted": "r²SCAN"}, "range_of_λ_among_the_hybrids_as_percent_of_its_mean": 14}, "atoms_in_HSE06": {"orbital_that_takes_the_carrier": "By Löwdin's projections at x = 0.5 and one k-point, which can make like atoms differ, it has 51% on O2 (mostly p) and 36% on O1 (mostly p), and 1% on the half of the atoms that is furthest from the defect.", "bonds_and_near_distances_that_change_most_Å_from_0_to_-1": ["O8–Li1 2.289 → 2.922", "Li1–O2 2.470 → 1.929", "Ga2–O2 2.184 → 1.999", "O1–O2 1.292 → 1.463", "Ga1–O1 2.005 → 1.872", "O1–Li1 1.926 → 1.820"], "columns": "atom | place at x = 0, in Å from the defect's middle | move to x = 1, in Å | moments at x = 0 and 1, in μB | Bader charges likewise", "nearest_atoms": ["Li1 | -0.21 -0.29 -1.51 | 0.25 -0.11 0.56 | 0.00 0.00 | 0.89 0.88", "Ca1 | 0.17 0.87 2.04 | 0.00 -0.06 -0.04 | 0.01 0.00 | 1.61 1.60", "O1 | -0.27 -1.78 -0.29 | -0.34 -0.17 0.04 | 0.41 0.00 | -0.43 -0.75", "O2 | 0.22 -1.19 0.75 | -0.09 -0.04 0.03 | 0.51 0.00 | -0.36 -0.75", "O3 | -1.01 1.05 -0.67 | 0.02 0.00 -0.04 | 0.00 0.00 | -1.39 -1.39", "O4 | 1.50 -0.57 -1.98 | 0.00 -0.01 0.01 | 0.01 0.00 | -1.37 -1.38", "O5 | -1.99 0.93 2.06 | 0.00 0.00 0.01 | 0.00 0.00 | -1.36 -1.36", "O6 | 0.65 2.75 1.08 | -0.01 -0.02 0.00 | 0.00 0.00 | -1.37 -1.37", "O7 | 2.17 0.89 3.13 | -0.01 0.00 0.00 | 0.00 0.00 | -1.37 -1.37", "O8 | -0.38 0.87 -3.48 | 0.02 0.04 -0.06 | 0.00 0.00 | -1.36 -1.34", "O9 | 0.01 -0.74 3.79 | -0.01 -0.01 0.00 | 0.00 0.00 | -1.35 -1.36", "O10 | 0.01 2.55 3.80 | 0.01 0.00 0.01 | 0.00 0.00 | -1.35 -1.35", "Ga1 | 0.28 -3.71 -0.39 | -0.07 0.09 -0.03 | 0.01 0.00 | 1.97 1.98", "Ga2 | 0.10 -2.31 2.62 | -0.02 0.04 -0.13 | 0.01 0.00 | 2.03 2.03"]}, "curves_in_HSE06": {"columns": "x | Q in u½Å | the cell's energy in eV above its own minimum, of Ca_Ga–Li_Ga(0) | of Ca_Ga–Li_Ga(-1). Brackets mark a point that the curve leaves out, as one charge's electrons are changing their state there or before it, and a dash one that wasn't obtained.", "points": ["-1.08 | -3.63 | 2.638 | (6.583)", "-0.82 | -2.75 | 1.424 | 5.047", "-0.56 | -1.87 | 0.621 | 3.717", "-0.29 | -0.97 | 0.159 | 2.547", "0.00 | 0.00 | 0.000 | 1.545", "0.17 | 0.56 | 0.047 | 1.087", "0.33 | 1.12 | 0.182 | 0.711", "0.50 | 1.69 | 0.394 | 0.412", "0.67 | 2.25 | 0.669 | 0.190", "0.83 | 2.81 | 0.975 | 0.050", "1.00 | 3.37 | (1.195) | 0.000", "1.28 | 4.33 | (1.423) | 0.166", "1.53 | 5.15 | – | 0.631", "1.76 | 5.95 | – | 1.428", "2.00 | 6.74 | – | 2.624"]}, "host_crystal": {"primitive_cell_Å": ["0.0000 3.0398 0.0000", "-1.3888 0.0000 5.6410", "6.1283 -1.5199 0.0022"], "supercell_matrix": [[-2, -2, -1], [-4, 1, 0], [1, -1, -2]], "nearest_image_Å": 12.6, "means_over_directions_in_r²SCAN": {"optical_permittivity": 3.78, "static_permittivity": 11.0, "mean_longitudinal_optical_phonon_meV": 80}, "masses_of_one_band_and_valley_in_HSE06": {"electron": {"density_of_states": 0.27, "harmonic_mean": 0.27}, "hole": {"density_of_states": 3.7, "harmonic_mean": 3.6}}}, "notes_on_the_results": {"notes_with_values_in_HSE06_unless_they_name_another_method": ["In Ca_Ga–Li_Ga(0), Li has left its site.", "In HSE06 and DD-r²SCAN the carrier changes its orbital on the defect between the minima. The curves keep to one orbital, so barriers beyond that change are less sure.", "In HSE06, DD-r²SCAN and r²SCAN an atom moves by over 0.6 Å, so one straight vibration describes the change only roughly."]}, "run_times": ["HSE06 relaxation and search for lower electronic states in our DFT code, 3 runs (170 atoms): 22 to 28 s each on one H100.", "HSE06 in our DFT code: both charges' relaxations, the points of both curves, and the searches for lower electronic states (170 atoms): 264 s on one H100.", "HSE06 relaxation of the perfect supercell, and band edges in the primitive cell, in our DFT code (170 atoms): 19 s on one H200.", "HSE06 electron–phonon couplings with the band edges in our DFT code (170 atoms): 117 s on one H100.", "DD-r²SCAN in our DFT code: both charges' relaxations, the points of both curves, and the searches for lower electronic states (170 atoms): 312 s on one H100.", "DD-r²SCAN relaxation of the perfect supercell, and band edges in the primitive cell, in our DFT code (170 atoms): 17 s on one H200.", "HISS in our DFT code: both charges' relaxations, the points of both curves, and the searches for lower electronic states (170 atoms): 305 s on one H100.", "HISS relaxation of the perfect supercell, and band edges in the primitive cell, in our DFT code (170 atoms): 51 s on one H200.", "r²SCAN in our DFT code: both charges' relaxations, the points of both curves, and the searches for lower electronic states (170 atoms): 1,382 s on 32 vCPUs (Intel Xeon 6975P-C).", "r²SCAN relaxation of the perfect supercell, and band edges in the primitive cell, in our DFT code (170 atoms): 20 s on 32 vCPUs (AMD EPYC)."]}